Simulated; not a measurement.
{"formula": "Tl2CrUCl8", "space_group": "P-1", "property": "electric field gradients and quadrupole couplings", "method": {"name": "r²SCAN+U+rVV10 (U = 1 eV on Cr)", "program": "dft", "known_error": "In our tests on 74 crystals, none a known magnet or with a U, 83 quadrupole couplings lay typically 10% from the measured ones, but small ones can be far off, and in four salts with nearly degenerate d orbitals Fe's Mössbauer splittings were mostly 1.6 to 3 times too large."}, "notes": ["The gradients are for atoms at rest. Vzz is the tensor's principal value of largest size. A coupling is the size of eQVzz/h, for the isotope's tabulated quadrupole moment Q (Stone, IAEA, INDC(NDS)-0833, 2021). A site's number counts its element's sites in the structure's order.", "Spin–orbit coupling is left out, which can move the gradients at and beside Tl and U. In our tests it moved some heavy elements' by next to nothing, and Bi's in Bi₂Se₃ by over half.", "We haven't compared a gradient at Tl with measurement, so the known error doesn't cover it.", "The gradients are those of the magnetic state, whose order, uneven filling of the orbitals or slight distortion can give a site a gradient or an asymmetry that the structure's symmetry forbids. Where it makes a site's atoms differ, the largest is given. An NQR line leaves out the hyperfine field of that order, which would split it.", "The remaining notes are on the crystal's structure and ground state.", "A partly filled 5f shell has several states in r²SCAN, and a calculation can end in one that is up to 0.1 eV per atom above the lowest, with another gap and another ranking of the magnetic orders. In our tests against measurement, r²SCAN bound uranium's fluorides and chlorides too strongly, by 0.06 to 0.24 eV per atom, and most at its highest valences.", "The ground state's moments on uranium are the spins alone, without the orbital moments that spin–orbit coupling brings. The real moments on uranium, and their order, may be quite different, or they may vanish.", "r²SCAN puts the filled 5f levels of uranium too high and the empty ones too low, so the real gap may be much wider than r²SCAN's, as it was by 1.5 to 2 eV in our tests of three dioxides.", "r²SCAN+U+rVV10 can choose the wrong magnetic order, or give one to a crystal that really has none."], "caution": "Some of these results are doubtful; see the notes after them.", "values": {"sites": {"Tl": {"Vzz_1e21_V_per_m2": -6.29, "asymmetry": 0.96}, "Cr": {"Vzz_1e21_V_per_m2": -3.21, "asymmetry": 0.82, "isotope": "53Cr", "quadrupole_coupling_size_MHz": 11.7, "highest_NQR_line_MHz": 6.45}, "U": {"Vzz_1e21_V_per_m2": null}, "Cl1": {"Vzz_1e21_V_per_m2": 8.61, "asymmetry": 0.4, "Vzz_axis": "towards a neighbouring Cr", "isotope": "35Cl", "quadrupole_coupling_size_MHz": 17.0, "highest_NQR_line_MHz": 8.73}, "Cl2": {"Vzz_1e21_V_per_m2": 3.81, "asymmetry": 0.27, "Vzz_axis": "towards a neighbouring U", "isotope": "35Cl", "quadrupole_coupling_size_MHz": 7.53, "highest_NQR_line_MHz": 3.81}, "Cl3": {"Vzz_1e21_V_per_m2": -7.29, "asymmetry": 0.73, "Vzz_axis": "at 88° to its shortest bond (to Cr)", "isotope": "35Cl", "quadrupole_coupling_size_MHz": 14.4, "highest_NQR_line_MHz": 7.81}, "Cl4": {"Vzz_1e21_V_per_m2": 3.48, "asymmetry": 0.93, "Vzz_axis": "towards a neighbouring U", "isotope": "35Cl", "quadrupole_coupling_size_MHz": 6.87, "highest_NQR_line_MHz": 3.9}}}, "structure": {"cell": {"a": 6.584, "b": 7.307, "c": 8.054, "alpha": 74.96, "beta": 71.6, "gamma": 75.06}, "sites": [["Tl", "2i", 0.3981, 0.3797, 0.8231], ["Cr", "1a", 0, 0, 0], ["U", "1b", 0, 0, 0.5], ["Cl", "2i", 0.1472, 0.6685, 0.0614], ["Cl", "2i", 0.1821, 0.6391, 0.5229], ["Cl", "2i", 0.2476, 0.0379, 0.6964], ["Cl", "2i", 0.275, 0.076, 0.1866]], "relaxed_in": "r²SCAN+U+rVV10 (U = 1 eV on Cr)", "starting_structure": "a calculated one from the Alexandria database"}, "ground_state": {"method": "r²SCAN+U+rVV10", "program": "dft", "energy_above_hull_meV_per_atom": 58, "magnetic_order": "ferromagnetic", "kind_of_order_is_decided_in_this_method": false}, "notes_on_the_results": {"notes": ["In 10²¹ V/m², Vzz comes out as +17.1 (asymmetry 0.28) at U. That isn't given as a value, since the f shell may be partly filled, and this calculation can't be relied on for which of its orbitals are filled.", "By Löwdin's projections, Cl1's p orbital along the axis of Vzz holds 1.74 electrons, and the two across it 1.88 each on average; Cl2's p orbital along the axis of Vzz holds 1.70 electrons, and the two across it 1.81 each on average; Cl3's p orbital along the axis of Vzz holds 1.88 electrons, and the two across it 1.76 each on average. These counts move charge from anions to cations, so they compare only between sites with like neighbours, and to about 0.03 electron. In our tests an imbalance of under 0.2 electron followed the gradient poorly.", "Where the asymmetry is near 1, Vzz's sign and axis say little.", "The remaining notes are on the crystal's structure and ground state.", "The magnetic order is undecided, since the lowest states are too close to rank with confidence.", "The electrons with a U may settle in several states, and this is the lowest that a search found in this cell."]}, "run_times": {"this_property": ["r²SCAN+U+rVV10 single point with electric field gradients (12 atoms, 144 k-points, spin-polarised): 73 s on 16 vCPUs (AMD EPYC).", "r²SCAN+U+rVV10 single point (12 atoms, 144 k-points, spin-polarised): 52 s on 16 vCPUs (AMD EPYC).", "Together these used 33 vCPU-minutes."]}}